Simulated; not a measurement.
{"what": "The passage of one Ti atom through monolayer 1H-MoS₂ with O in place of one S of the upper face.", "series": ["Metals through monolayer 1H-MoS₂ with O in place of one S of the upper face (the metal changes)", "Ti through openings in monolayer 1H-MoS₂ (the opening changes)", "Ti through sheets with O in place of one chalcogen of the upper face (the sheet changes)"], "method": "Plane-wave PAW DFT in our DFT code, with a smooth cutoff about 540 eV, Gaussian smearing of 0.01 eV, a dipole correction and a search for lower electronic states at each minimum and top. Structures, and every value that names no other method, are from r²SCAN+rVV10 on Γ alone, at its own lattice constant. The values of HSE06+rVV10, rev-vdW-DF2, RPBE are single points at those structures, and not their own minima or saddles. HSE06's rVV10 has our DFT code's own fitted damping. RPBE has no dispersion. Each value under energies includes the change that r²SCAN+rVV10 gave on a Γ-centred 3×3 k-mesh. The periodic cell is neutral, with one guest, and the sheet free-standing, with no substrate, metal film or field. Energies are static, with no zero-point or thermal terms, and with collinear spin and no spin–orbit coupling.", "search": "The learned potential PET-MAD-S 1.6 proposed the structures: it dropped the atom on up to ten spots of each face (or of one, where they're alike) and put it at 16 random places in the sheet, all within 2.4 Å of the defect's middle, and relaxed 14 ways through, of which 2 had their minima relaxed in DFT. The minima and tops given here were then relaxed in r²SCAN+rVV10, with every atom free and the cell fixed, the tops by a climbing elastic band. The atom was also dropped into the widest channel in r²SCAN+rVV10 itself. The path is the lowest over all those hops, which may be joined through copies by symmetry. Hops that looked far lower than the highest weren't climbed. No path was tried on which the atom stays behind in place of one of the sheet's, so a lower route may exist.", "lab_check": "The barriers are unchecked, as we found no measured one for a metal's passage through a known opening. Against related measurements, mostly on supported sheets or bulk crystals, r²SCAN+rVV10 missed two of our marks. Taking a top under the free atom's energy plus 0.3 eV as passable, it gave 4 of 5 reported outcomes (3 of them inferred with DFT's help), but not the only one that was blocked, Au at bilayer silica. For K on graphene it gave a binding 46% (0.46 eV) stronger, and a height just over 7% lower, than those on graphite, against marks of 25% and 7%. It met our marks on 6 bond lengths in graphene's holes (1.2% off on average; 4 are EXAFS fits of N-doped carbon powders) and on adatoms' sites and magnetism (5 of 6 right, but not Co's site).", "known_errors": "The search can miss a lower path or minimum. A second one, with other random starts and twice the effort, moved 5 of 58 random cases' barriers by over 0.1 eV: one down by 0.4 eV (53%), and four up by 8 to 14%. Another learned potential led DFT to a barrier over 0.1 eV lower in 2 of 27 (by 4 to 5%), and to such a deeper minimum in 1 of 28 (by 7% of its binding). Cells about twice as large moved 10 barriers by 0.05 eV on average (1.5% of their mean, but 45% of the smallest), and their binding energies by up to 7%, though the cases that depend most on the k-mesh weren't among them. In 4 cases VASP, on the same structures, differed by up to 0.02 eV in the barrier (at most 8%) and up to 0.13 eV in the binding energy (29% of that one).", "definitions": "A minimum counts if the guest has pulled none of the sheet's atoms from its place and lies within 3.2 Å of the defect's axis, or else only where no other was found. A landing is the lowest such one that an atom dropped from that side relaxed into, which can lie within the sheet, or at which the proposed paths stopped at over 2.1 Å from the middle on that side, if the way from there has the same top. A barrier is the path's top over that landing, so it leaves out the energy to get away again afterwards. The binding energy is the free atom's and the empty sheet's, less that of the deepest minimum that counts, which needn't lie on the path. A height is over the sheet's middle plane, as that lies about the atom. The solid metal is hcp Ti.", "empty_sheet": {"cell": "Mo27S53O1", "unstrained_lattice_constant_A": 3.172, "faces_are_alike": false, "widest_straight_channel_radius_to_the_nuclei_A": 1.78, "cell_moment_muB": {"r²SCAN+rVV10": 0.0, "HSE06+rVV10": 0.0, "rev-vdW-DF2": 0.0, "RPBE": 0.0}, "highest_filled_and_lowest_empty_level_from_the_upper_vacuum_eV": {"r²SCAN+rVV10": [-6.13, -4.46], "HSE06+rVV10": [-6.46, -4.34]}, "about": "This is the lowest form that was found from starts near the plain cut. One whose atoms have hopped to other sites could be lower.", "largest_move_as_the_opening_relaxed_A": 0.18}, "free_atom_moment_muB": {"r²SCAN+rVV10": 4.0, "HSE06+rVV10": 2.0, "rev-vdW-DF2": 3.47, "RPBE": 3.67}, "outcome": "In r²SCAN+rVV10 the cell's moment is 2 μB at the upper landing and 0 at the top, so the barrier assumes that the spin changes freely on the way.", "energies": {"barrier_from_above_eV": {"r²SCAN+rVV10": 2.68, "HSE06+rVV10": 2.29, "rev-vdW-DF2": 2.67, "RPBE": 2.86}, "barrier_from_below_eV": {"r²SCAN+rVV10": 1.76, "HSE06+rVV10": 1.22, "rev-vdW-DF2": 1.62, "RPBE": 1.99}, "binding_energy_eV": {"r²SCAN+rVV10": 3.39, "HSE06+rVV10": 3.34, "rev-vdW-DF2": 3.78, "RPBE": 2.99}, "top_over_the_free_atom_eV": {"r²SCAN+rVV10": -0.71, "HSE06+rVV10": -1.05, "rev-vdW-DF2": -1.11, "RPBE": -0.12}, "deepest_minimum_over_the_solid_metal_eV": {"r²SCAN+rVV10": 1.49}, "top_over_the_solid_metal_eV": {"r²SCAN+rVV10": 4.17}, "deepest_minimum_over_an_adatom_on_the_perfect_sheet_eV": {"r²SCAN+rVV10": -0.95, "HSE06+rVV10": -1.12, "rev-vdW-DF2": -1.06, "RPBE": -0.9}, "top_over_an_adatom_on_the_perfect_sheet_eV": {"r²SCAN+rVV10": 1.73, "HSE06+rVV10": 1.17, "rev-vdW-DF2": 1.61, "RPBE": 1.96}}, "agreement": {"barrier_from_above": "The 4 functionals span 0.57 eV (21% of r²SCAN+rVV10's value), and agree on the sign.", "binding_energy": "The 4 functionals span 0.79 eV (23% of r²SCAN+rVV10's value), and agree on the sign.", "top_over_the_free_atom": "The 4 functionals span 0.99 eV (139% of r²SCAN+rVV10's value), and agree on the sign."}, "rates": {"about": "log₁₀ of the passages a second of an atom at the upper landing, by Arrhenius's law with an assumed, and not calculated, attempt frequency of 10¹³ per second. It leaves out getting away on the far side, and the atom's leaving by easier ways.", "at_100_C": {"r²SCAN+rVV10": -23.2, "HSE06+rVV10": -17.9, "rev-vdW-DF2": -23.1, "RPBE": -25.6, "spread_in_decades": 7.7}, "at_400_C": {"r²SCAN+rVV10": -7.1, "HSE06+rVV10": -4.1, "rev-vdW-DF2": -7.0, "RPBE": -8.4, "spread_in_decades": 4.3}}, "landing_from_above": {"height_A": 2.15, "nearest_neighbours_A": {"O": [1.79], "S": [2.4, 2.4], "Mo": [2.56, 3.32, 3.33]}, "guest_hirshfeld_moment_muB": 1.0, "guest_bader_charge_e": 1.49, "sheet_bonds_opened": ["Mo–O from 2.06 to 3.10 Å"], "largest_move_of_a_sheet_atom_A": 0.74, "cell_moment_muB": {"r²SCAN+rVV10": 2.0, "HSE06+rVV10": 2.0, "rev-vdW-DF2": 2.0, "RPBE": 2.0}, "highest_filled_and_lowest_empty_level_from_the_upper_vacuum_eV": {"r²SCAN+rVV10": [-4.52, -4.1], "HSE06+rVV10": [-4.67, -3.92]}}, "landing_from_below": {"height_A": -2.98, "nearest_neighbours_A": {"S": [2.33, 2.33, 2.35], "Mo": [2.99]}, "guest_hirshfeld_moment_muB": 2.02, "guest_bader_charge_e": 1.24, "largest_move_of_a_sheet_atom_A": 0.16, "cell_moment_muB": {"r²SCAN+rVV10": 4.0, "HSE06+rVV10": 4.0, "rev-vdW-DF2": 4.0, "RPBE": 4.0}, "highest_filled_and_lowest_empty_level_from_the_upper_vacuum_eV": {"r²SCAN+rVV10": [-4.81, -4.52], "HSE06+rVV10": [-4.97, -4.37]}}, "top_of_the_path": {"height_A": 0.49, "nearest_neighbours_A": {"O": [1.83], "S": [2.34, 2.5, 2.58], "Mo": [2.44, 2.71, 2.79, 3.25]}, "guest_hirshfeld_moment_muB": 0.0, "guest_bader_charge_e": 1.62, "sheet_bonds_opened": ["Mo–O from 2.06 to 4.25 Å", "Mo–S from 2.41 to 3.78 Å"], "sheet_bonds_made": ["Mo–S from 4.07 to 2.47 Å", "Mo–S from 4.02 to 2.48 Å"], "largest_move_of_a_sheet_atom_A": 1.71, "cell_moment_muB": {"r²SCAN+rVV10": 0.0, "HSE06+rVV10": 0.0, "rev-vdW-DF2": 0.0, "RPBE": 0.0}, "highest_filled_and_lowest_empty_level_from_the_upper_vacuum_eV": {"r²SCAN+rVV10": [-5.32, -4.68], "HSE06+rVV10": [-5.71, -4.47]}, "energy_of_bending_the_sheet_alone_eV": 7.51}, "lower_minimum_with_an_atom_of_the_sheet_out_of_its_place": {"under_the_deepest_that_counts_eV": 0.78, "height_A": 1.81, "from_the_axis_A": 0.81, "nearest_neighbours_A": {"O": [1.68], "S": [2.53, 2.53], "Mo": [2.64, 2.64, 3.11]}, "sheet_bonds_opened": ["Mo–O from 2.06 to 3.42 Å", "Mo–O from 2.06 to 3.42 Å"]}, "path": {"about": "From above to below, in r²SCAN+rVV10, without the finer mesh. Energies count from the landing from above, and the images' include the smearing's entropy.", "steps": [{"minimum_eV": 0.0, "height_A": 2.15, "nearest_neighbours_A": {"O": [1.79], "S": [2.4, 2.4], "Mo": [2.56, 3.32, 3.33]}}, {"hop": "climbed", "top_eV": 2.65, "images_height_A": [2.15, 1.7, 1.11, 0.49, -0.09, 0.21], "images_eV": [0.0, 0.47, 1.68, 2.65, 2.15, 2.43], "images_cell_moment_muB": [2.0, 0.0, 0.0, 0.0, 0.0, 0.0], "its_dips_relaxed": [{"minimum_eV": 2.14, "height_A": -0.12, "nearest_neighbours_A": {"O": [1.87], "S": [2.27, 2.68, 2.68], "Mo": [2.36, 2.73, 2.73, 3.27, 3.27]}}]}, {"minimum_eV": 2.43, "height_A": 0.21, "nearest_neighbours_A": {"O": [1.85], "S": [2.34, 2.51, 2.6], "Mo": [2.47, 2.49, 2.82, 2.99]}}, {"hop": "climbed", "top_eV": 2.64, "images_height_A": [0.21, -0.11, -0.49, -1.0, -1.26, -1.27, -1.37, -1.4, -1.38], "images_eV": [2.43, 2.14, 2.36, 2.64, 2.29, 2.31, 2.24, 1.88, 1.43], "images_cell_moment_muB": [0.0, 0.0, 0.0, 0.0, 0.0, 0.0, 2.0, 2.0, 2.0], "its_dips_relaxed": [{"minimum_eV": 2.14, "height_A": -0.12, "nearest_neighbours_A": {"O": [1.87], "S": [2.27, 2.68, 2.68], "Mo": [2.36, 2.73, 2.73, 3.27, 3.27]}}]}, {"minimum_eV": 1.43, "height_A": -1.38, "nearest_neighbours_A": {"O": [2.15], "S": [2.15, 2.44, 2.44], "Mo": [2.56, 2.56, 3.03, 3.27]}}, {"hop": "climbed", "top_eV": 2.61, "images_height_A": [-1.38, -1.37, -1.25, -1.26, -1.67, -2.45, -2.98], "images_eV": [1.43, 1.81, 2.23, 2.3, 2.61, 1.18, 0.93], "images_cell_moment_muB": [2.0, 2.0, 0.0, 0.0, 0.0, 2.0, 4.0]}, {"minimum_eV": 0.93, "height_A": -2.98, "nearest_neighbours_A": {"S": [2.33, 2.33, 2.35], "Mo": [2.99]}}], "crosses_this_far_from_the_axis_A": 1.2, "higher_paths_tops_eV": [3.57]}, "structures": {"about": "Cartesian positions in Å, from r²SCAN+rVV10, of the guest and of 24 of the sheet's atoms about its way.", "cell": [[14.276, 8.242, 0.0], [-14.276, 8.242, 0.0], [0.0, 0.0, 17.0]], "empty": ["Mo 3.16 -1.82 -0.02", "Mo 1.52 0.88 -0.08", "S 3.10 0.01 1.53", "S 3.17 0.01 -1.58", "Mo 4.74 0.92 0.00", "Mo -1.52 0.88 -0.08", "O 0.00 0.00 1.00", "S 0.00 0.00 -1.73", "S -1.55 2.68 1.53", "S -1.60 2.74 -1.58", "Mo 0.00 3.64 -0.02", "S 1.55 2.68 1.53", "S 1.60 2.74 -1.58", "Mo 3.17 3.65 0.00", "S 4.75 2.74 1.57", "Mo -3.16 -1.82 -0.02", "S -1.54 -2.68 1.53", "S -1.57 -2.75 -1.58", "Mo 1.57 -4.56 0.00", "Mo 0.00 -1.75 -0.08", "S 1.54 -2.68 1.53", "S 1.57 -2.75 -1.58", "S -3.10 0.01 1.53", "S -3.17 0.01 -1.58"], "landing_from_above": ["Ti 0.94 0.54 2.18", "Mo 3.18 -1.84 0.00", "Mo 1.77 1.03 -0.19", "S 3.19 0.00 1.53", "S 3.27 -0.07 -1.65", "Mo 4.80 0.91 -0.06", "Mo -1.59 0.86 0.05", "O -0.48 -0.28 1.48", "S 0.04 0.02 -1.50", "S -1.55 2.70 1.59", "S -1.60 2.70 -1.51", "Mo -0.01 3.68 -0.01", "S 1.59 2.76 1.53", "S 1.58 2.87 -1.65", "Mo 3.19 3.71 -0.06", "S 4.77 2.75 1.49", "Mo -3.19 -1.84 -0.01", "S -1.63 -2.78 1.57", "S -1.57 -2.74 -1.54", "Mo 1.57 -4.56 0.04", "Mo -0.05 -1.81 0.05", "S 1.57 -2.69 1.59", "S 1.54 -2.73 -1.51", "S -3.22 -0.02 1.57", "S -3.16 0.01 -1.54"], "landing_from_below": ["Ti 1.67 0.95 -3.07", "Mo 3.14 -1.85 -0.03", "Mo 1.52 0.89 -0.08", "S 3.10 0.01 1.49", "S 3.25 -0.02 -1.67", "Mo 4.76 0.92 -0.01", "Mo -1.54 0.88 -0.09", "O 0.00 0.00 0.95", "S -0.08 -0.03 -1.87", "S -1.56 2.68 1.53", "S -1.61 2.75 -1.59", "Mo -0.03 3.65 -0.03", "S 1.55 2.69 1.51", "S 1.60 2.77 -1.59", "Mo 3.19 3.66 0.00", "S 4.75 2.74 1.56", "Mo -3.16 -1.82 -0.02", "S -1.54 -2.68 1.53", "S -1.58 -2.76 -1.58", "Mo 1.57 -4.57 0.00", "Mo 0.01 -1.78 -0.08", "S 1.54 -2.69 1.53", "S 1.57 -2.77 -1.60", "S -3.10 0.01 1.53", "S -3.19 0.01 -1.58"], "top_of_the_path": ["Ti 1.02 0.48 0.53", "Mo 3.15 -1.91 0.01", "Mo 2.99 1.75 -0.15", "S 3.26 -0.04 1.52", "S 3.29 -0.11 -1.60", "Mo 5.13 0.65 -0.09", "Mo -1.70 0.83 0.04", "O -0.46 -0.25 1.34", "S -0.06 -0.05 -1.47", "S -1.60 2.69 1.58", "S -1.61 2.68 -1.52", "Mo -0.06 3.68 0.00", "S 1.57 2.80 1.53", "S 1.58 2.96 -1.62", "Mo 3.12 4.14 -0.08", "S 4.66 2.70 1.40", "Mo -3.24 -1.88 0.00", "S -1.71 -2.81 1.60", "S -1.66 -2.80 -1.56", "Mo 1.53 -4.57 0.04", "Mo -0.15 -1.92 0.04", "S 1.52 -2.74 1.59", "S 1.51 -2.76 -1.51", "S -3.28 -0.07 1.58", "S -3.24 -0.03 -1.56"]}, "run_times": ["relaxation with r²SCAN+rVV10 in our DFT code (3 atoms): 6 s on 8 vCPUs (AMD EPYC).", "starting structures, relaxed by the learned potential PET-MAD-S 1.6 (81 atoms): 47 s on 4 vCPUs (AMD EPYC).", "r²SCAN+rVV10 relaxations in our DFT code, with searches for lower electronic states, 17 runs (81 to 82 atoms): 110 to 1,937 s each on 16 vCPUs (AMD EPYC).", "a search for resting places and paths, by the learned potential PET-MAD-S 1.6 (82 atoms): 1,247 s on 8 vCPUs (AMD EPYC).", "r²SCAN+rVV10 climbing elastic band in our DFT code, with a search for lower electronic states at its top, 5 runs (82 atoms): 1,220 to 3,084 s each on 16 vCPUs (AMD EPYC, Intel Xeon).", "single points in our DFT code, with searches for lower electronic states, by r²SCAN+rVV10, rev-vdW-DF2, RPBE, 5 runs (1 to 82 atoms): 495 to 962 s each on 16 vCPUs (AMD EPYC).", "HSE06+rVV10 single point in our DFT code, started from r²SCAN+rVV10's, with searches for lower electronic states, 5 runs (1 to 82 atoms): 30 to 69 s each on one H200.", "single points in our DFT code, with searches for lower electronic states, by r²SCAN+rVV10 (81 atoms): 442 s on 16 vCPUs (Intel Xeon).", "r²SCAN+rVV10 single points of the free atom in our DFT code, from 2 starts of its spin, with searches for lower electronic states (1 atoms): 177 s on 8 vCPUs (Intel Xeon).", "rev-vdW-DF2 single points of the free atom in our DFT code, from 2 starts of its spin, with searches for lower electronic states (1 atoms): 237 s on 8 vCPUs (Intel Xeon).", "RPBE single points of the free atom in our DFT code, from 2 starts of its spin, with searches for lower electronic states (1 atoms): 212 s on 8 vCPUs (Intel Xeon).", "HSE06+rVV10 single points of the free atom in our DFT code, from 2 starts of its spin, with searches for lower electronic states (1 atoms): 242 s on 8 vCPUs (AMD EPYC).", "r²SCAN+rVV10 relaxation of the solid metal in our DFT code (2 atoms): 27 s on 8 vCPUs (AMD EPYC)."]}